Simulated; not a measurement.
{"formula": "ThOS", "space_group": "P4/nmm", "property": "relaxed structure and ground state", "method": {"name": "LAK", "program": "VASP 6.6.1", "in_general": "The crystal is relaxed with density functional theory in VASP, a plane-wave PAW code, using LAK, a meta-GGA functional, with spin. DFT starts from a learned potential's guess (PET-MAD or PET-OMat) where that lies near the starting structure, and from the starting structure too where the guess goes far. A few collinear magnetic orders are tried wherever a moment survives, and the relaxation keeps the starting symmetry unless such an order lowers it. All this is at 0 K, for perfectly ordered crystals, without zero-point energy, spin–orbit coupling, a Hubbard U or long-range dispersion forces. VASP gives the energies, forces and stresses, and our own optimiser moves the atoms and the cell, with the stress corrected for the finite cutoff."}, "notes": ["Thorium has no stable isotope, so this crystal is radioactive."], "structure": {"origin_choice": 2, "cell": {"a": 4.014, "c": 6.858}, "sites": [["Th", "2c", 0.25, 0.25, 0.1993], ["O", "2a", 0.75, 0.25, 0], ["S", "2c", 0.25, 0.25, 0.6396]], "relaxed_in": "LAK", "starting_structure": "a measured one from the Crystallography Open Database", "before_relaxation": {"space_group": "P4/nmm", "origin_choice": 2, "cell": {"a": 3.958, "c": 6.747}, "sites": [["Th", "2c", 0.25, 0.25, 0.2008], ["O", "2a", 0.75, 0.25, 0], ["S", "2c", 0.25, 0.25, 0.6383]]}}, "values": {"volume_Å3_per_atom": 18.42, "density_g_per_cm3": 8.42, "formation_energy_eV_per_atom": -3.393, "band_gap_eV": 1.93, "least_direct_gap_eV": 1.93, "magnetic_order": "none"}, "measured": ["Measured at 100 K: a = 3.958 Å and c = 6.747 Å (Koscielski et al., Inorganic Chemistry, 2012; COD 4329799). The relaxed volume is 4.5% larger. In the measured cell, the relaxed fractional coordinates put every atom within 0.01 Å of its measured place."], "notes_on_the_results": {"notes": ["Relaxed ThOS: space group P4/nmm, 6 atoms in the primitive cell, 18.42 Å³ per atom, 8.42 g/cm³", "Neighbours: Th has 4 O at 2.43 Å and 5 S (1 at 3.02 and 4 at 3.05 Å) [1 more S at 3.84 Å]. O has 4 Th at 2.43 Å. S has 5 Th (1 at 3.02 and 4 at 3.05 Å). The shortest Th–Th distance is 3.94 Å.", "Formation energy: −3.393 eV per atom, from fcc Th (space group Fm-3m), O₂ molecules and orthorhombic S₈ (space group Fddd).", "Magnetism: no moments survive from a start with parallel spins.", "Band gap (LAK): 1.93 eV, direct, at Γ."]}, "run_times": {"this_calculation": ["VASP, LAK single point, 2 runs (6 atoms): 69 s (192 k-points) and 88 s (75 k-points, spin-polarised, light settings) on 4 vCPUs (AMD EPYC).", "The learned potential PET-OMat, finite-difference Hessian to precondition DFT's relaxation (6 atoms): 11 s on 4 vCPUs (AMD EPYC).", "VASP, LAK relaxation (6 atoms, 75 k-points, 4 steps): 2.4 min on 4 vCPUs (AMD EPYC).", "VASP, LAK single point with band energies (6 atoms, 96 k-points, bands at 81 k-points): 2.4 min on 4 vCPUs (AMD EPYC).", "Together these used 31 vCPU-minutes."]}}